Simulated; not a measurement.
{"film": "amorphous In–Ga–Zn oxide (In:Ga:Zn = 1:3:2)", "defect": "one H in an oxygen vacancy", "method": "Plane-wave PAW DFT in VASP 6.6.1, with the potentials In_d, Ga_d_GW, Zn, O and H, at 450 eV, in a periodic amorphous cell of about 72 metal atoms, made self-consistent at the one k-point (¼, ¼, ¼). Each run begins with a rough one in PBEsol, which in a charged cell gives a BRMIX warning, as it starts from neutral atoms. Every run is a single point at a structure that r²SCAN relaxed in our DFT code, in a cell that a learned potential had quenched. A defect's structure is a minimum from a search about one site. It needn't be the lowest there, nor its charge the stable one. The cell has one defect for about 100 O, and a uniform background cancels any charge. Its O are matched to the perfect film's by the least movement, which also names any vacant site, and a distance from the defect is from the nearest of that site and its H. r²SCAN and LAK are meta-GGAs, and HSE06 is a screened hybrid. A shift is a core electron's binding energy, as XPS sees it, less its element's mean in the perfect cell. An initial-state shift has no hole, and is that of the depth of r²SCAN's 1s level, for the metals too. A shift with the hole comes from the cost in total energy of taking an electron from one atom's O 1s, In 3d, Ga 2p or Zn 2p shell and out of the cell, while the valence electrons relax, without spin, and the atoms and the other core electrons are held. That cost less the 1s level's depth is set against its mean over eight O, or two atoms of that metal, drawn at random from the perfect cell, and the difference is added to the initial-state shift. A defect's cell is aligned with the perfect one on the levels of the half of the atoms that lie furthest from the defect. The atoms described are any hydroxyl's O, the nearest metal to any H on metal and, where electrons are trapped, the nearby metal or pair of metals whose spheres gain most s electrons in r²SCAN. Beside an H, those must also match the metals that hold the electrons in our DFT code. If that leaves no O or no metal, the most changed one is added, which is that within 4 Å whose 1s level the defect moves most, up or down. In, Ga and Zn count as bonded to O within 2.65, 2.35 and 2.5 Å, and to H within 2.45, 2.2 and 2.25, and H to O within 1.3.", "film's_making": "The film is modelled by 8 cubic, periodic and stoichiometric cells of 168 atoms, with no surface and no hydrogen of their own. A learned potential cooled each from a melt, at 10 K/ps from 1,900 to 700 K, at no pressure. r²SCAN relaxed the cells to zero pressure, though a cube keeps a shear stress of about 1 GPa, and aged them: it put a vacancy (neutral, and +2) or a proton at each O, or a hydride beside each metal atom, relaxed, undid that and relaxed again, and kept any form that was over 0.04 eV lower with no O–O or metal–metal bond. A wider search can still find lower ones. A sputtered or ALD film isn't made so, and its structure may differ.", "known_errors": "An initial-state shift can have the wrong sign beside a defect: in our first 450 or so defects, r²SCAN's hole added 0.4 to 1.0 eV at a hydroxyl, and took 0.3 to 1.0 eV from a metal with trapped electrons, 0.2 ± 0.1 from a hydride's metal and 0.1 ± 0.2 from an O beside a vacancy. Beside a charged defect that was alone, with no free carriers, the shifts would be roughly 0.2 eV higher for each positive charge and lower for each negative one, which can be 100% of them, and that isn't added. The few drawn atoms leave the zero of the shifts with a hole unsure by about 0.04 eV, or 8% of a shift of 0.5 eV. In five defects' cells, a cutoff of 600 eV or four k-points moved r²SCAN's shifts by at most 0.01 eV, or 2% of their mean size. Between gases, such shifts were within about 5% of those of PySCF with all electrons, though each metal had only two or three gases. No larger cell was tried, and no second code has repeated a film.", "lab_check": "Against hydroxyls' measured O 1s shifts in eight crystalline hydroxides and oxyhydroxides, r²SCAN's were 14% (0.16 eV) off on average, mostly too small, which passes our bar of 25%. LAK's and HSE06's were 12% off. In amorphous InGaZnO₄, ZnGa₂O₄ and ZnAl₂O₄, seven separations of O 1s from a metal's line, less the same in that metal's own oxide, were 92% (0.23 eV) off in r²SCAN, which misses that bar, though the sources themselves scatter by 0.1 to 0.3 eV. The shifts of metal–metal bonds in GaSe and InSe had the right sign and were 33% too small, but are too few for a test. No shift at a vacancy or a hydride was checked.", "series": "XPS shifts: single H atoms in oxygen vacancies in amorphous In–Ga–Zn oxide (In:Ga:Zn = 1:3:2)", "cell": {"name": "cell 8, site 146", "atoms_with_no_defect": "In12 Ga36 Zn24 O96", "side_Å": 12.84, "film's_density_g/cm³": 5.48}, "charge": "+1", "hydrogen_is": "H on metal", "metals_about_the_vacant_site_in_the_perfect_film": "In2GaZn", "atoms_within_4_Å_of_the_defect_or_described_below,_by_their_numbers_in_this_cell,_xyz_in_Å": "the vacant site: 0.11 0.43 0.19; H 167: 0.00 0.00 0.00; Zn 48: 0.25 -0.99 -1.33; In 11: -1.86 0.59 0.63; In 9: 1.87 0.09 1.71; O 109: 0.46 2.10 -1.86; O 131: -1.19 -0.10 2.49; O 110: -1.36 2.79 0.45; O 111: 1.77 -1.94 1.02; O 81: 2.88 1.07 0.20; O 89: -2.59 -1.16 -0.54; O 102: -0.68 -0.24 -2.84; Ga 15: 0.13 3.37 -0.54; O 130: 1.37 1.86 2.58; O 156: 0.19 -2.93 -1.18; Ga 38: -1.21 1.51 -2.62; O 86: -2.62 1.29 -1.45; Ga 27: 0.47 -3.22 0.64; Zn 54: 2.99 0.34 -1.45; O 136: 2.01 -0.97 -2.54; O 87: -1.09 -2.96 1.54; Zn 61: -0.39 -1.88 3.14", "atoms": [{"line": "O 1s of atom 109", "is": "the most changed O within 4 Å", "neighbours_(and_how_many_O_each_metal_has)": "Ga at 1.86 Å (4 O), Ga at 1.92 Å (4 O), In at 2.12 Å (5 O)", "from_the_defect_Å": 2.67, "in_the_perfect_film": "Ga at 1.87 Å (4 O), Ga at 1.89 Å (5 O), In at 2.09 Å (5 O)", "moved_from_there_Å": 0.1, "initial-state_shift_in_r²SCAN_eV": 0.79, "of_which_the_change_from_the_perfect_film_eV": 0.58, "shift_with_the_hole_eV": {"r²SCAN": 0.64, "LAK": 0.68, "HSE06": 0.72}}, {"line": "Zn 2p of atom 48", "is": "the nearest metal to an H on metal", "neighbours": "O at 1.93, 1.94 and 2.13 Å; H at 1.68 Å; nearest metal Ga at 2.98 Å", "from_the_defect_Å": 1.68, "in_the_perfect_film": "O at 1.94, 1.94, 1.99 and 2.15 Å; nearest metal Ga at 2.98 Å", "moved_from_there_Å": 0.14, "initial-state_shift_in_r²SCAN_eV": 0.74, "of_which_the_change_from_the_perfect_film_eV": 0.6, "shift_with_the_hole_eV": {"r²SCAN": 0.37, "LAK": 0.33, "HSE06": 0.35}}], "other_atoms_within_4_Å": {"columns": "the atom (and its neighbours), its distance from the defect in Å, its initial-state shift in r²SCAN, and the change in that from the perfect film, in eV", "rows": ["In 11 (5 O and 1 H, was 6 O) 2.03 0.22 0.52", "In 9 (4 O, was 5 O) 2.35 0.16 0.41", "O 131 (InGaZn) 2.70 -0.05 0.29", "O 110 (In2GaZn) 2.79 0.25 0.48", "O 111 (In2Ga) 2.82 0.17 0.15", "O 81 (InZn2) 2.84 -0.26 -0.02", "O 89 (In2Ga) 2.89 -0.01 -0.02", "O 102 (InGaZn) 2.93 -0.09 0.26", "Ga 15 (4 O) 3.03 0.84 0.65", "O 130 (InZn2) 3.06 -0.65 0.33", "O 156 (Ga2Zn2, was Ga2Zn) 3.16 0.58 0.27", "Ga 38 (4 O, was 5 O) 3.25 0.24 0.31", "O 86 (InGa2Zn) 3.26 0.32 0.35", "Ga 27 (4 O) 3.31 0.11 0.10", "Zn 54 (3 O) 3.31 0.78 0.02", "O 136 (InGaZn2) 3.38 0.43 0.11", "O 87 (InGaZn2) 3.50 0.21 0.06", "Zn 61 (5 O) 3.68 0.20 0.05"]}, "initial-state_shifts_in_r²SCAN_of_the_cell's_95_O": {"mean_change_from_the_perfect_film_of_the_12_within_4_Å_eV": 0.24, "greatest_eV": {"here": 1.0, "at_the_same_sites_in_the_perfect_film": 1.01}, "number_over_+0.8_eV": {"here": 2, "at_the_same_sites_in_the_perfect_film": 2}}, "rough_addition_to_the_shifts_beside_the_defect_if_it_were_alone,_with_no_background_or_free_carriers,_as_a_point_charge_in_the_film's_calculated_static_permittivity_eV": 0.23, "mean_seconds_for_one_hole_on_16_vCPUs,_with_the_last_two_starting_from_r²SCAN's_orbitals": {"the start in PBEsol": 291, "r²SCAN": 531, "LAK": 529, "HSE06": 3398}, "run_times": ["r²SCAN ground state, with core levels and field gradients, in VASP, 2 runs (168 atoms): 643 to 898 s each on 16 vCPUs (Intel Xeon).", "single points with a core hole in r²SCAN, then LAK, then HSE06, in VASP, 2 runs (168 atoms): 4,682 to 4,818 s each on 16 vCPUs (AMD EPYC).", "LAK ground state, with core levels and field gradients, in VASP (168 atoms): 780 s on 16 vCPUs (AMD EPYC).", "HSE06 ground state, with core levels and field gradients, in VASP (168 atoms): 4,018 s on 16 vCPUs (AMD EPYC)."]}